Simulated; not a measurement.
{"formula": "KCe2Br6", "space_group": "C2/m", "property": "magnetic ground state among collinear orders", "method": {"name": "r²SCAN+U (U = 1 eV on Ce)", "program": "dft", "known_error": "On oxides and halides of Ce and uranium we have tested it on only two measured magnets, which are too few to give its error."}, "notes": ["The moments are spins alone, and a site's is that within a sphere whose radius is about 0.4 of its atom's shortest bond.", "The electrons with a U may settle in several states, and this is the lowest that a search found in this cell. The moment on Ce is the spin alone, without the orbital moment, which opposes the spin and is usually larger.", "In our tests on UO₂, CeO₂ and CeF₃, the gap in r²SCAN+U was about 1 to 3 eV too narrow (against the measured gaps in Chen and Kaltsoyannis, J. Phys. Chem. C 126, 11426, 2022; Lukens et al., Chemical Science, 2023; and Itoh et al., Journal of Luminescence, 2009)."], "caution": "Some of these results are doubtful; see the notes after them.", "structure": {"cell": {"a": 7.808, "b": 13.443, "c": 6.937, "beta": 90.26}, "sites": [["K", "2a", 0, 0, 0], ["Ce", "4h", 0, 0.3365, 0.5], ["Br", "4i", 0.3582, 0, 0.7443], ["Br", "8j", 0.1786, 0.1804, 0.2603]], "relaxed_in": "r²SCAN+U (U = 1 eV on Ce)", "starting_structure": "a calculated one from the Alexandria database"}, "values": {"magnetic_order": "ferromagnetic", "kind_of_order_is_decided_in_this_method": false, "net_moment_μB_per_formula_unit": 3.0, "magnetisation_T": 0.096, "site_moments_μB": {"Ce": 1.4}}, "ground_state": {"method": "r²SCAN+U", "program": "dft", "energy_above_hull_meV_per_atom": 32}, "notes_on_the_results": {"notes": ["By their coarse meshes of k-points, the list's energies can be several meV off.", "The crystal's structure is within 0.1 Å of space group P-31m.", "The crystal's relaxation began in space group C2/c with 18 atoms in the primitive cell, and ended within 0.03 Å of the higher symmetry of space group C2/m.", "The magnetic order is undecided, since the lowest states are too close to rank with confidence. One of them has opposed spins and no net moment, and the values are for another.", "This is the lowest state found from 17 collinear starts. The list's distances and energies, per Ce, are from rougher runs with fewer k-points, on the structure relaxed from parallel spins. With the two compared states relaxed and with the full k-points, the best other state lies within 0.1 meV per Ce of it. The list leaves out further states, from +1.8 up."]}}